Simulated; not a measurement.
{"formula": "Rb3AcSb2O6", "space_group": "P-3m1", "property": "spin–orbit splittings at the band edges", "method": {"name": "r²SCAN with spin–orbit coupling", "program": "dft", "known_error": "In our tests on 11 semiconductors with no atom heavier than tellurium, r²SCAN's split-off energies were typically 5% under the measured ones (in Carrier and Wei, arXiv:cond-mat/0403409), while its gaps are usually too narrow, and its spin splittings have had only one test against measurement (Sakano et al., arXiv:1205.3005)."}, "notes": ["The bands, and so the gap, were made self-consistent with spin–orbit coupling, with no atom moved.", "The crystal has an inversion, which with time reversal keeps every level twofold, so no band's spins are split.", "The remaining notes are on the crystal's structure and ground state.", "The gap in r²SCAN is typically 20 to 30% too narrow, by our tests."], "values": {"r²SCAN_gap_without_the_coupling_eV": 3.41, "r²SCAN_gap_with_the_coupling_eV": 3.4, "valence_top_at": "Γ", "conduction_bottom_at": "K", "valence_spin_splitting_meV": 0, "valence_spin_splitting_coefficient_α_eV_Å": 0, "conduction_spin_splitting_meV": 0, "conduction_spin_splitting_coefficient_α_eV_Å": 0}, "structure": {"cell": {"a": 6.374, "c": 7.58}, "sites": [["Rb", "1a", 0, 0, 0], ["Rb", "2d", "1/3", "2/3", 0.3486], ["Ac", "1b", 0, 0, 0.5], ["Sb", "2d", "1/3", "2/3", 0.8195], ["O", "6i", 0.18, 0.82, 0.6954]], "relaxed_in": "r²SCAN", "starting_structure": "a calculated one from the Alexandria database"}, "ground_state": {"method": "r²SCAN", "program": "dft", "energy_above_hull_meV_per_atom": 0, "magnetic_order": "none"}, "notes_on_the_results": {"notes": ["Without the coupling, neither edge is a threefold level that lies clear of the other bands, so no split-off energy is given."]}, "run_times": {"this_property": ["r²SCAN+SOC single point with band energies (12 atoms, 36 k-points, with a search for the band edges over many further k-points): 3.4 min on 16 vCPUs (Intel Xeon)."]}}